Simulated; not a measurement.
{"formula": "TiPtAu", "space_group": "P4/nmm", "property": "Mössbauer parameters", "of": {"nucleus": "197Au"}, "method": {"name": "r²SCAN", "program": "dft", "known_error": "Those of linear gold(I) were 11 to 38% too small, and those of square-planar gold(III) up to 1.9 mm/s off, most of all where the measured one is near zero."}, "notes": ["Spin–orbit coupling is left out, which can move the gradients at and beside Pt and Au. In our tests it moved some heavy elements' by next to nothing, and Bi's in Bi₂Se₃ by over half.", "The line was fitted to shifts from −1.47 to +2.45 mm/s, so one outside that range may be further off."], "structure": {"origin_choice": 2, "cell": {"a": 3.372, "c": 8.541}, "sites": [["Ti", "2c", 0.25, 0.25, 0.2322], ["Pt", "2c", 0.25, 0.25, 0.9089], ["Au", "2c", 0.25, 0.25, 0.5883]], "relaxed_in": "r²SCAN", "starting_structure": "a guess, made by putting other elements into another crystal's structure, and relaxing or resizing it with learned potentials"}, "values": {"sites": {"Au": {"isomer_shift_mm_per_s": null, "quadrupole_splitting_mm_per_s": -1.81, "Vzz_1e21_V_per_m2": -17.1, "asymmetry": 0, "Vzz_axis": "along c (along its bonds to Pt and Ti)"}}}, "ground_state": {"method": "r²SCAN", "program": "dft", "energy_above_hull_meV_per_atom": 0, "magnetic_order": "none"}, "notes_on_the_results": {"notes": ["The parameters are for atoms at rest. Velocities are for the γ ray of 77.3 keV. The splitting has the sign of eQVzz, for the ground level's tabulated quadrupole moment Q of +547 mb (Stone, IAEA, INDC(NDS)-0833, 2021).", "At Au the isomer shift comes out as +3.14 mm/s.", "By Löwdin's projections in the DFT code, Au's d orbitals hold 9.63 electrons, and dxy + dx²−y² − (dxz + dyz)/2 − dz² is +0.03, with z along the axis of Vzz. These counts move charge from anions to cations, so they compare only between sites with like neighbours, and to about 0.03 electron. A positive imbalance makes Vzz more positive, but uneven p orbitals, which aren't counted, often outweigh it.", "The isomer shift is against a source in Pt, from the density at the nucleus by a straight line that is fitted to the measured shifts of 12 sites. It misses those by nearly a fifth of their range, so the shift isn't given as a value."]}, "run_times": {"this_property": ["r²SCAN single point with electric field gradients (6 atoms, 4,046 k-points): 85 s on 4 vCPUs (Intel Xeon).", "r²SCAN single point with electric field gradients on a coarser k-mesh as a check (6 atoms, 1,960 k-points): 20 s on 4 vCPUs (Intel Xeon).", "r²SCAN single point (6 atoms, 968 k-points): 15 s on 4 vCPUs (AMD EPYC).", "Together these used 8.0 vCPU-minutes."]}}